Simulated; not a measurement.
{"formula": "Sc3FeIn3Ge2", "space_group": "P-62m", "property": "relaxed structure and formation energy", "method": {"name": "r²SCAN", "program": "dft", "known_error": "On magnetic metals in our tests, it missed measured formation enthalpies by 0.08 eV per atom and volumes by 2% on average. Its competing phases and elements may have used any of our builds. Put on one zero, their energies agreed within 0.13 meV per atom in nine of ten, but about one magnetic run in fifty ended in another state."}, "notes": ["A learned potential took the relaxation's first steps, and DFT finished it. No distortion of lower symmetry was looked for, except any that an order of spins or orbitals brings, so the crystal may be unstable against one.", "The hull is built from a list of measured and predicted phases of these elements, in the same method. Most of those were relaxed by a learned potential and then loosely by DFT, which in a few left the potential's cell as it was.", "In our tests the cohesive energies of 22 transition metals missed by 0.4 eV per atom on average, and a compound carries its elements' errors in proportion.", "The states at the Fermi level are averaged over about 0.1 eV.", "Our list of phases has no other structure of this formula, so none was compared.", "r²SCAN puts the magnetic metals Cr, Fe and Co too low in energy beside many of their compounds, so one that has been made can seem unstable, most of all where that element is among its competing phases. In our tests, the formation energies of CoSb, Co₂P, Zr₂Co, HfCo₂, FeGe, FeSi and Cr₃Si lay about 0.1 to 0.2 eV per atom above measured ones, but those of Pt's alloys with Cr or Fe (CrPt₃, FePt, FePt₃ and Fe₃Pt) lay about as far below.", "r²SCAN can give a metal moments that are too large, or that the real one lacks, and can choose the wrong order."], "structure": {"cell": {"a": 7.116, "c": 4.03}, "sites": [["Sc", "3f", 0.4012, 0, 0], ["Fe", "1a", 0, 0, 0], ["In", "3g", 0.7529, 0, 0.5], ["Ge", "2d", "1/3", "2/3", 0.5]], "relaxed_in": "r²SCAN", "before_relaxation": {"source": "a calculated one from the Alexandria database", "space_group": "P-62m", "cell": {"a": 7.127, "c": 4.031}, "sites": [["Sc", "3f", 0.3987, 0, 0], ["Fe", "1a", 0, 0, 0], ["In", "3g", 0.7548, 0, 0.5], ["Ge", "2d", "1/3", "2/3", 0.5]]}}, "values": {"formation_energy_eV_per_atom": -0.457, "energy_above_hull_meV_per_atom": 117, "cohesive_energy_eV_per_atom": 3.98, "band_gap_eV": 0.0, "states_at_fermi_level_per_eV_per_atom": 0.46, "unenhanced_sommerfeld_coefficient_mJ_per_K2_per_mol_of_atoms": 1.09, "density_g_per_cm3": 6.39, "volume_Å3_per_atom": 19.64, "magnetic_order": "antiferromagnetic", "kind_of_order_is_decided_in_this_method": true, "net_moment_μB_per_formula_unit": 0.0, "dimensions_of_bonding": 3, "is_polar": false, "nearest_neighbours_Å": {"Fe–In": 2.67, "In–Ge": 2.73, "Sc–Fe": 2.86}, "neighbours": {"Sc": "1 Fe at 2.86 Å, 4 Ge at 2.96 Å and 6 In at 3.21 Å", "Fe": "6 In at 2.67 Å and 3 Sc at 2.86 Å", "In": "2 Fe at 2.67 Å, 2 Ge at 2.73 Å, 2 In at 3.05 Å and 6 Sc at 3.21 Å", "Ge": "3 In at 2.73 Å and 6 Sc at 2.96 Å"}, "shortest_distances_of_other_pairs_Å": {"Sc–Sc": 3.76}, "lowest_mixture_of_other_formulas": [{"formula": "ScGe", "space_group": "Cmcm", "share_of_atoms": 0.444, "formation_energy_eV_per_atom": -0.895, "structure_is_from": "the Materials Project"}, {"formula": "ScIn3", "space_group": "Pm-3m", "share_of_atoms": 0.444, "formation_energy_eV_per_atom": -0.396, "structure_is_from": "the Materials Project"}, {"formula": "Fe", "share_of_atoms": 0.111}], "energy_above_that_mixture_meV_per_atom": 117}, "notes_on_the_results": {"notes": ["The formation energy is relative to hcp Sc (ferromagnetic in r²SCAN, unlike the real metal; the moments lower that metal by about 40 meV per Sc atom), ferromagnetic bcc Fe, tetragonal In and diamond Ge."]}, "run_times": {"relaxation_and_ground_state": ["The learned potential PET-OMat, first guess at the structure, which DFT may not use (9 atoms): 8 s on 4 vCPUs (Intel Xeon).", "r²SCAN single point, 12 runs: from 13 s (9 atoms, 225 k-points, light settings) to 57 s (9 atoms, 588 k-points, spin-polarised) on 4 vCPUs, summing to 6.0 min.", "r²SCAN single point, 6 runs (18 atoms, spin-polarised): from 13 s (5×5×5 k-mesh, light settings) to 36 s (245 k-points) on 16 vCPUs, summing to 2.4 min.", "r²SCAN relaxation, 2 runs (spin-polarised): 19 s (9 atoms, 270 k-points, 5 steps) and 27 s (18 atoms, 135 k-points, 4 steps) on 16 vCPUs (AMD EPYC).", "r²SCAN single point with band energies (18 atoms, 245 k-points, bands at 102 k-points, spin-polarised): 82 s on 16 vCPUs (AMD EPYC).", "Together these used 97 vCPU-minutes."]}}